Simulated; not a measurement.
{"fragment": "H", "formula": "H", "covered_by": "CH2CHCH2*, 3 in the cell, or 2.7 a nm²", "face": "Mo(321)", "about": "Part of a network of reactions for the thermal atomic layer deposition of Mo on itself. The slab was cut from the crystal at rev-vdW-DF2's lattice (a = 3.149 Å), and is 8.2 Å thick, with its lowest 45% of atoms held. It has narrow (110) terraces, between close-packed steps. In rev-vdW-DF2's tests of this slab with Cl, CO and an adatom, a finer k-mesh than the energies' moved an energy of adsorption by up to 0.02 eV (0.9%), a wider cell (where the site was the same) by 0.010 eV (0.5%), and more held layers by 0.007 eV (0.4%), where the percentages are of those energies' mean size.", "method": "Plane-wave PAW DFT in our DFT code. rev-vdW-DF2 made the structures and vibrations, from starts that learned potentials proposed, and r²SCAN+rVV10, optB88-vdW and RPBE are single points on those structures. optB88-vdW is close kin to rev-vdW-DF2, so their agreement shows little. RPBE has no dispersion, so it binds large fragments too weakly, to the slab and to each other. A star marks what is adsorbed. Energies are electronic, with no zero-point energy unless they say so. PET-MAD ran with D3 dispersion. The slab is Mo66, with its lowest 30 atoms held, in a cell of 1.11 nm² by 25 Å, with a dipole correction. Its k-mesh is 2×2 shifted for structures and 3×3 for energies, which are extrapolated from a Gaussian smearing of 0.2 eV. Each energy had a search for lower electronic states. rev-vdW-DF2's also tested for a magnet, and the other methods have spin only where it found one. In a bond or a structure the slab's atoms are marked (s) and the layer's (l), and z is from the slab's highest atom under the layer alone. Atoms count as bonded within 1.22 times the sum of their covalent radii plus 0.1 Å, and hollows of different stacking aren't told apart. Wavenumbers are with the slab held still, so by the reduced mass the stretch of a bond to one of its atoms is too low, by up to about half where that atom is much the lighter. The layer is held still too, so the stretch of a heavy atom's bond to one of its light atoms can be several times too low. The layer's copies are spectators, and whatever the equation names is added to them. Every structure has that same count, which stay whole on the slab but are arranged anew, and its energy is taken against the layer alone, as its own search arranged it, which needn't be the lowest way. What is added can squeeze the spectators into the rest of a small cell, which can cost more than on a wide face at this coverage. Only a metal atom that is added, bare or in a complex, may bond to spectators, and not if one of its ligands is their like. Any other bond to one counts as another species, and so as another step. Whether such a layer would form, or last at a process's temperature, isn't tested here.", "the_layer_alone_in_rev-vdW-DF2": {"copies_by_their_bonds": {"C to 1 Mo; C to 2 Mo; C to 3 Mo; H to 1 Mo (×2)": 3}}, "known_errors": ["Against 9 binding energies of H, O and small molecules on Ru, Rh and Ir, derived from measurements, the mean absolute error was 0.33 eV (29% of the mean size) in rev-vdW-DF2, 0.49 (43%) in r²SCAN+rVV10, 0.33 (29%) in optB88-vdW and 0.29 (25%) in RPBE. In rev-vdW-DF2, all of them were too strong. RPBE's error is mostly that of NH₃ and two alkanes, which it binds too weakly or not at all. In rev-vdW-DF2, 7 differences between them of over 0.2 eV (0.61 on average) were 25% off, and 100% had the right sign. So rev-vdW-DF2 missed our pass mark (0.2 eV and 25%, with differences under 50% off and 85% right in sign). Trends between faces are barely tested. No measured case had a halogen, a precursor or a large ligand, or was on Mo or a compound.", "That check is of clean faces. Among spectators only two values were checked, water's binding among O on Ru and CO's barrier to burning among O on Rh (with 0.44 of a layer, against the measured 0.5), and the mean absolute error was 0.18 eV (20% of the mean size) in rev-vdW-DF2, 0.33 (37%) in r²SCAN+rVV10, 0.18 (21%) in optB88-vdW and 0.27 (30%) in RPBE. These are too few for a pass.", "A lower arrangement may exist. A fragment that is no step's reactant has seldom had such a start.", "Of 161 random states and tops on covered faces, a search twice as long from another seed found one lower by over 0.1 eV for 29 (18%), by 1.12 eV at most, and only a higher one for 25. It found one for 1 of the 2 that had none.", "In 14 random cases with no spin in the narrower cells, VASP's r²SCAN+rVV10 gave the saddles' heights over their two ends within 0.008 eV of this program's on average (1.0% of their mean size), and 0.04 eV at worst."], "search": "The learned potential PET-MAD relaxed 68 starts, and then 32 changes to the lowest. Some were set aside, as it bonded to a spectator (6 starts); a spectator broke up (3 starts). Another learned potential relaxed the lowest again. DFT relaxed 5 of the proposed structures.", "reaction": "0.5 H2(g) → H*", "its_energy_eV": {"covered": {"rev-vdW-DF2": -0.73, "r²SCAN+rVV10": -0.83, "optB88-vdW": -0.69, "RPBE": -0.57, "range": "0.26 eV, 37% of their mean size (0.14 eV without RPBE)", "signs": "agree"}, "clean": {"rev-vdW-DF2": -0.77, "r²SCAN+rVV10": -0.9, "optB88-vdW": -0.75, "RPBE": -0.69}}, "rise_from_the_clean_face_eV": {"rev-vdW-DF2": 0.04, "r²SCAN+rVV10": 0.07, "optB88-vdW": 0.07, "RPBE": 0.11, "range": "0.07 eV, of values near zero (0.03 eV without RPBE)", "signs": "agree"}, "in_rev-vdW-DF2": {"bonded": "H to 3 Mo", "bonded_on_the_clean_face": "H to 2 Mo", "bonds_to_the_slab_Å": {"H1–Mo(s)": [1.92, 2.02, 2.06]}, "bader_charge_e": -0.45, "work_function_eV": {"the_layer_alone": 3.6, "with_it": 3.61}, "wavenumbers_cm-1": "619 882 1191", "to_the_nearest_spectators_Å": ["H1–H(l) 2.94", "H1–C(l) 3.20", "H1–C(l) 3.48"], "structure_Å": "H1 0.00 0.00 0.38; Mo(s) 0.25 0.63 -1.56; Mo(s) -1.88 -0.16 0.03; Mo(s) 0.27 -1.95 -0.05; H(l) 1.35 2.48 1.20; C(l) -2.70 -0.63 2.00; C(l) 1.07 -2.96 1.88"}, "run_times": ["a search for a fragment's layers with the learned potential PET-MAD (162 atoms): 6,556 s on 16 vCPUs (AMD EPYC).", "anneals by molecular dynamics, and relaxations with a learned potential, and not DFT (90 atoms): 117 s on one shared H100.", "relaxations with a learned potential, and not DFT, 2 runs (90 to 91 atoms): 1 to 2 s each on one shared H100.", "rev-vdW-DF2 relaxation of a slab in our DFT code, 9 runs (90 to 91 atoms): 103 to 474 s each on 16 vCPUs (AMD EPYC, Intel Xeon).", "rev-vdW-DF2 single point on a slab in our DFT code, with a search for lower electronic states, 5 runs (90 to 91 atoms): 73 to 850 s each on 16 vCPUs (AMD EPYC, Intel Xeon).", "a search for a fragment's poses with the learned potential PET-MAD (67 atoms): 62 s on 16 vCPUs (AMD EPYC).", "a search for a fragment's poses among spectators with the learned potential PET-MAD (91 atoms): 185 s on 16 vCPUs (Intel Xeon).", "r²SCAN+rVV10 single point on a slab in our DFT code, with a search for lower electronic states, 2 runs (90 to 91 atoms): 196 to 221 s each on 16 vCPUs (AMD EPYC, Intel Xeon).", "optB88-vdW single point on a slab in our DFT code, with a search for lower electronic states, 2 runs (90 to 91 atoms): 55 to 56 s each on 16 vCPUs (AMD EPYC).", "RPBE single point on a slab in our DFT code, with a search for lower electronic states, 2 runs (90 to 91 atoms): 47 to 62 s each on 16 vCPUs (AMD EPYC).", "rev-vdW-DF2 force constants of an adsorbate by finite differences in our DFT code (91 atoms): 87 s on 16 vCPUs (AMD EPYC)."]}